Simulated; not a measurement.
{"formula": "Zn2FeSbO6", "space_group": "P2_1/m", "property": "refractive index and optical absorption", "method": {"name": "r²SCAN+U by independent particles, moved to HSE06's gap, without excitons, local fields, phonons or spin–orbit coupling", "program": "dft", "known_error": "We have no test on magnets, and in our tests on 54 other crystals with direct gaps over 1.2 eV, it missed the refractive index measured below the gap by 3% on average."}, "notes": ["In a magnet one shift for all transitions is crude, and those within an ion's own shell, which colour many such crystals, are missing. If p, d or f levels of Sb form a band edge, spin–orbit coupling mixes them, which can brighten a weak or forbidden transition, though not one that parity forbids.", "The onsets share the error of HSE06's gap. In our tests on 44 magnetic insulators of 3d metals, HSE06 missed the measured gap, mostly an edge of absorption, by 0.7 eV on average, and was usually too wide.", "The remaining notes are on the crystal's structure and ground state.", "In our tests on oxides, the gap in r²SCAN with a U missed measured ones by 0.5 eV on average, and was about as often too wide as too narrow.", "r²SCAN+U can choose the wrong magnetic order, or give one to a crystal that really has none."], "caution": "The crystal's structure or ground state is in some doubt; see the notes after the results.", "structure": {"cell": {"a": 5.196, "b": 7.622, "c": 5.257, "beta": 90.25}, "sites": [["Zn", "2e", 0.0113, 0.25, 0.5526], ["Zn", "2e", 0.5214, 0.25, 0.0185], ["Fe", "2a", 0, 0, 0], ["Sb", "2d", 0.5, 0, 0.5], ["O", "2e", 0.6305, 0.25, 0.4215], ["O", "2e", 0.8881, 0.25, 0.9222], ["O", "4f", 0.1794, 0.0668, 0.3268], ["O", "4f", 0.3333, 0.0668, 0.818]], "relaxed_in": "r²SCAN+U (U = 2.5 eV on Fe)", "starting_structure": "a calculated one from the Alexandria database"}, "values": {"refractive_index_at_long_wavelengths": 2.11, "electronic_permittivity": 4.46, "refractive_index_at_589_nm": 2.18, "refractive_index_at_589_nm_by_polarisation": {"at 26° from a": 2.16, "at 27° from c": 2.19, "along b": 2.2}, "birefringence_at_long_wavelengths": 0.026, "birefringence_at_589_nm": 0.036, "abbe_number": 20, "onset_of_direct_absorption_at_1_per_μm_eV": 3.77, "onset_above_band_gap_eV": 0.35, "onset_of_direct_absorption_at_10_per_μm_eV": 3.99, "direct_absorption_at_589_nm_per_μm": 0, "efficiency_of_an_ideal_solar_cell_0.5_μm_thick_by_direct_absorption_percent": 0.4}, "ground_state": {"method": "r²SCAN+U", "program": "dft", "energy_above_hull_meV_per_atom": 73, "magnetic_order": "antiferromagnetic"}, "notes_on_the_results": {"notes": ["Every transition is moved up by 1.04 eV, which makes the least direct gap 3.51 eV, as in HSE06. The band gap in HSE06 is 3.42 eV, and without phonons nothing is absorbed between the two.", "The transition across r²SCAN+U's least direct gap is forbidden or nearly so: its Kane energy 2|p|²/m is under 0.01 eV. The first transition at that point whose mean Kane energy is 1 eV or more lies 0.65 eV higher.", "The polarisations' onsets lie close together: their spread, from where one reaches 1 per μm to where all do, is 0.03 eV.", "Up to 11 eV, the mean ε₂, smoothed by 0.1 eV, has peaks of 4.4 at 4.8 eV and 3.2 at 8.5 eV.", "The remaining notes are on the crystal's structure and ground state.", "Another structure of this formula, one from Alexandria in space group R3, lies 51 meV per atom below the crystal."]}, "run_times": {"this_property": ["HSE06 single point with band energies (40 atoms, 3×3×3 k-mesh, bands at 8 k-points, spin-polarised): 78 s on 32 vCPUs (AMD EPYC).", "r²SCAN+U single point with independent-particle optics (40 atoms, 96 k-points, 48-point k-mesh for the optics, 302 bands, k·p interpolation between the k-points, spin-polarised): 3.1 min on 16 vCPUs (AMD EPYC).", "r²SCAN+U single point with independent-particle optics (40 atoms, 96 k-points, 1 k-point for the optics, 73 empty bands, spin-polarised): 1.8 min on 16 vCPUs (AMD EPYC).", "Together these used 2.0 vCPU-hours."]}}